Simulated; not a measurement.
{"formula": "Y2Mg3Ga2", "space_group": "C2/m", "property": "electric field gradients and quadrupole couplings", "method": {"name": "r²SCAN", "program": "dft", "known_error": "In our tests on 74 crystals, 83 quadrupole couplings of various elements lay typically 10% from the measured ones, and within 25% four times in five, though small ones can be far off."}, "notes": ["The gradients are for atoms at rest. Vzz is the tensor's principal value of largest size. A coupling is the size of eQVzz/h, for the isotope's tabulated quadrupole moment Q (Stone, IAEA, INDC(NDS)-0833, 2021). A site's number counts its element's sites in the structure's order."], "caution": "Some of these results are doubtful; see the notes after them.", "structure": {"cell": {"a": 10.743, "b": 4.322, "c": 7.099, "beta": 97.31}, "sites": [["Y", "4i", 0.3733, 0, 0.644], ["Mg", "2a", 0, 0, 0], ["Mg", "4i", 0.3192, 0, 0.1417], ["Ga", "4i", 0.0875, 0, 0.6388]], "relaxed_in": "r²SCAN", "starting_structure": "a calculated one from the Alexandria database"}, "values": {"sites": {"Y": {"Vzz_1e21_V_per_m2": -3.87, "asymmetry": 0.72}, "Mg1": {"Vzz_1e21_V_per_m2": -1.21, "asymmetry": 0.51, "isotope": "25Mg", "quadrupole_coupling_size_MHz": 5.83, "highest_NQR_line_MHz": 1.67}, "Mg2": {"Vzz_1e21_V_per_m2": 0.4, "asymmetry": 0.83, "isotope": "25Mg", "quadrupole_coupling_size_MHz": 1.95, "highest_NQR_line_MHz": 0.53}, "Ga": {"Vzz_1e21_V_per_m2": 5.0, "asymmetry": 0.03, "Vzz_axis": "at 32° to its shortest bond (to Ga)", "isotope": "69Ga", "quadrupole_coupling_size_MHz": 20.7, "highest_NQR_line_MHz": 10.3}}}, "ground_state": {"method": "r²SCAN", "program": "dft", "energy_above_hull_meV_per_atom": 88, "magnetic_order": "none"}, "notes_on_the_results": {"notes": ["By Löwdin's projections, Ga's p orbital along the axis of Vzz holds 0.94 electrons, and the two across it 1.07 each on average. These counts move charge from anions to cations, so they compare only between sites with like neighbours, and to about 0.03 electron. In our tests an imbalance of under 0.2 electron followed the gradient poorly.", "At Y, Mg1 and Mg2, a coarser mesh of k-points may change the gradient by up to a quarter, or by 0.04 × 10²¹ V/m² where it is small.", "Where the asymmetry is near 1, Vzz's sign and axis say little."]}, "run_times": {"this_property": ["r²SCAN single point with electric field gradients, 2 runs (7 atoms): 11 s (1,296 k-points) and 18 s (2,688 k-points) on 16 vCPUs (AMD EPYC).", "r²SCAN single point (7 atoms, 576 k-points): 9 s on 16 vCPUs (Intel Xeon).", "Together these used 10 vCPU-minutes."]}}